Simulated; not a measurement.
{"formula": "CaLaRu2Si4", "space_group": "Pm", "property": "electric field gradients and quadrupole couplings", "method": {"name": "r²SCAN", "program": "dft", "known_error": "In our tests on 74 crystals, 83 quadrupole couplings of various elements lay typically 10% from the measured ones, and within 25% four times in five, though small ones can be far off."}, "notes": ["The gradients are for atoms at rest. Vzz is the tensor's principal value of largest size. A coupling is the size of eQVzz/h, for the isotope's tabulated quadrupole moment Q (Stone, IAEA, INDC(NDS)-0833, 2021). A site's number counts its element's sites in the structure's order."], "caution": "Some of these results are doubtful; see the notes after them.", "values": {"sites": {"Ca": {"Vzz_1e21_V_per_m2": -0.27, "asymmetry": 0.52, "isotope": "43Ca", "quadrupole_coupling_size_MHz": 0.27, "highest_NQR_line_MHz": 0.056}, "La": {"Vzz_1e21_V_per_m2": 1.42, "asymmetry": 0.65, "Vzz_axis": "at 47° to its shortest bond (to Si)", "isotope": "139La", "quadrupole_coupling_size_MHz": 7.05, "highest_NQR_line_MHz": 1.44}, "Ru1": {"Vzz_1e21_V_per_m2": 3.94, "asymmetry": 0.53, "isotope": "101Ru", "quadrupole_coupling_size_MHz": 43.8, "highest_NQR_line_MHz": 12.5}, "Ru2": {"Vzz_1e21_V_per_m2": 4.19, "asymmetry": 0.86, "isotope": "101Ru", "quadrupole_coupling_size_MHz": 46.6, "highest_NQR_line_MHz": 12.6}, "Si1": {"Vzz_1e21_V_per_m2": -1.93, "asymmetry": 0.87}, "Si2": {"Vzz_1e21_V_per_m2": 2.48, "asymmetry": 0.56}, "Si3": {"Vzz_1e21_V_per_m2": 3.41, "asymmetry": 0.79}, "Si4": {"Vzz_1e21_V_per_m2": -1.97, "asymmetry": 0.64}}}, "structure": {"cell": {"a": 4.532, "b": 4.041, "c": 8.321, "beta": 102.53}, "sites": [["Ca", "1a", 0, 0, 0], ["La", "1b", 0.1692, 0.5, 0.3981], ["Ru", "1a", 0.7042, 0, 0.5903], ["Ru", "1b", 0.4647, 0.5, 0.8148], ["Si", "1a", 0.253, 0, 0.6974], ["Si", "1a", 0.6202, 0, 0.2908], ["Si", "1b", 0.5507, 0.5, 0.1084], ["Si", "1b", 0.9153, 0.5, 0.7118]], "relaxed_in": "r²SCAN", "starting_structure": "a calculated one from the Open Quantum Materials Database"}, "ground_state": {"method": "r²SCAN", "program": "dft", "energy_above_hull_meV_per_atom": 4, "magnetic_order": "none"}, "notes_on_the_results": {"notes": ["At Ca, Ru1, Ru2, Si1, Si2, Si3 and Si4, a coarser mesh of k-points may change the gradient by up to a quarter, or by 0.04 × 10²¹ V/m² where it is small.", "Where the asymmetry is near 1, Vzz's sign and axis say little."]}, "run_times": {"this_property": ["r²SCAN single point with electric field gradients, 2 runs (8 atoms): 21 s (1,260 k-points) and 37 s (2,640 k-points) on 16 vCPUs (AMD EPYC)."]}}